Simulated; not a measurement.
{"material": "amorphous SiO₂/largely crystalline HfO₂ with an oxide layer of 50% Li and 50% Sr", "family": "dipole layers between amorphous silica and largely crystalline hafnia", "design": {"dopant": "Sr", "codopant": "Li", "share": 50}, "added_cations_1e14_per_cm2": {"Li": 3.63, "Sr": 3.63}, "method": "Learned potentials made this structure. NEP89 quenched the two films, and PET-MAD relaxed them, and then, with every mass set to 25 u, melted the middle of the stack at 5000 K, held it at 3200 K for 4.5 ps, cooled it to 1400 K in 9 ps and then to 100 K, and relaxed it. r²SCAN at 500 eV (PAW, Γ point, dipole correction) then relaxed it for up to 12 steps, towards 0.12 eV/Å. Atoms tagged 0 stayed where the potentials put them, and those tagged 2 moved as one body. The undoped stacks' and crystalline oxides' values were calculated beforehand in the DFT code, with the same PAW files. A threshold shift is the vacuum step of a blank, which is the same stack with a layer of HfO₂, less this stack's.", "check_against_measurements": "This method missed its check: for six elements, differences between mean shifts were 0.32 V off, where 0.25 was allowed and predicting no change gives 0.44. That supports a large change's direction, and not its size. The other quantities are unchecked. No measured shift was compared for Li. Measured with Sr alone, in other stacks: the most negative of five caps of unknown dose (Kirsch et al., Applied Physics Letters, 2008), whose shifts were 0.25 to 0.6 V in size (Sivasubramani et al., VLSI Symposium 2007).", "limits": "There is no silicon channel, gate metal or fixed charge, and the layer was put at the interface by hand. The potentials have no explicit long-range electrostatics. PET-MAD's energies favour large dipoles more than r²SCAN's do, so it probably exaggerates differences between layers. The slab's free faces can set its gap. The melt's height is fixed by an assumed volume for each oxide, which the added thickness mostly repeats.", "note": "This is one small glass. Its step scatters from glass to glass by 0.6 to 1.2 V, depending on the layer, so only the mean of many is a prediction. A state's shares are as the DFT code divides it among the atoms, and another division would give other shares.", "zero_of_the_shifts": "The blank only adds HfO₂ to HfO₂, which should shift nothing, yet its vacuum step lies 0.26 ± 0.05 V from that of the stack with no layer, for an unknown cause. So the zero of these shifts is unsure by about that much, and those from the blank were mostly more negative than the measured ones.", "threshold_shift_of_all_cells_V": {"mean": -0.884, "standard_error": 0.082, "cells": 128, "mean_from_the_stack_with_no_layer": -0.619}, "r2SCAN": {"vacuum_step_hafnia_less_silica_eV": -0.642, "slab_gap_eV": 4.191, "highest_filled_state_shares": {"O": 0.95, "Si": 0.0, "Hf": 0.05, "Li": 0.0, "Sr": 0.0}, "lowest_empty_state_shares": {"O": 0.59, "Si": 0.16, "Hf": 0.04, "Li": 0.04, "Sr": 0.17}, "threshold_shift_V": -0.98, "largest_force_left_eV_per_angstrom": 0.064, "dopants": {"Li": {"effective_coordination_number": 2.98, "oxygen_bond_angstrom": 1.879, "share_of_its_oxygens_on_Si": 0.45, "share_of_its_oxygens_on_Hf": 0.64}, "Sr": {"effective_coordination_number": 4.73, "oxygen_bond_angstrom": 2.526, "share_of_its_oxygens_on_Si": 0.35, "share_of_its_oxygens_on_Hf": 0.8}}, "Si_O_Si_bridges": 46, "oxygens_on_one_Si": 5, "O_O_bonds": 0}, "structure_from_the_learned_potentials": {"cell_angstrom": [10.5, 10.5, 28.0], "elements": "O Si O Si O O O Si Si Si Si O O O O O O O Si O O O O O O O O Si Si O O O Si Si Si Si O O O O O Si O Si Si O O Si O O O Si Si Si O O Si O O O O O O O O O O Si Si O O Si O O O O Hf O Hf O Hf O O O O O O O Hf O O O O Hf O Hf Hf Hf Hf Hf O O O O O O O O Hf Hf O O O O O O O O Hf Hf O O Hf O Hf O O Hf O Hf O Hf O O Hf O Hf O Hf Hf O Hf O O O O Li Li Sr O O Sr Sr Li O Li O Sr", "tags": "11100011011101111000110011011101001011001111000111100000000100000100000112211211111112122112122122112222121111211122211212222222211211212212112211111111111111", "positions_angstrom": [[7.476, 3.376, 15.553], [3.636, 1.576, 11.999], [7.276, 2.182, 10.215], [8.991, 2.382, 6.271], [5.299, 9.043, 7.17], [9.316, 6.219, 5.185], [3.23, 0.035, 12.44], [7.944, 9.557, 11.096], [4.609, 7.704, 7.753], [1.899, 3.407, 13.957], [6.84, 1.798, 11.763], [1.999, 10.109, 10.149], [9.418, 9.768, 7.533], [9.13, 8.791, 11.926], [7.206, 5.673, 9.924], [2.14, 6.808, 9.903], [4.102, 5.31, 9.576], [3.86, 3.095, 8.058], [1.38, 1.75, 6.63], [6.755, 5.609, 5.178], [3.078, 2.503, 13.18], [4.633, 7.807, 9.325], [10.026, 8.776, 5.184], [5.055, 3.831, 5.919], [7.5, 2.812, 12.811], [8.501, 10.487, 9.846], [8.08, 2.36, 7.625], [3.805, 6.851, 10.355], [0.885, 5.739, 9.959], [7.361, 6.099, 12.536], [10.437, 7.407, 7.383], [7.285, 0.202, 12.089], [5.292, 5.45, 5.851], [2.692, 6.386, 6.202], [2.637, 0.855, 9.327], [8.342, 5.941, 8.811], [5.056, 6.368, 11.478], [9.891, 5.569, 9.295], [0.071, 2.704, 6.544], [8.96, 0.892, 5.567], [1.705, 4.358, 9.558], [2.505, 9.375, 11.513], [0.226, 6.453, 11.418], [10.488, 8.092, 11.346], [9.948, 10.167, 6.034], [8.339, 5.241, 7.37], [8.464, 3.611, 5.352], [7.743, 1.274, 8.949], [6.878, 8.271, 11.028], [1.127, 8.859, 12.201], [5.23, 1.766, 11.895], [4.161, 2.634, 6.536], [5.199, 0.071, 7.685], [8.218, 5.172, 5.751], [0.951, 0.298, 6.032], [2.693, 2.35, 5.865], [10.4, 7.28, 5.752], [2.547, 5.174, 7.295], [3.906, 0.121, 8.664], [10.414, 8.472, 9.763], [8.208, 7.57, 8.652], [5.4, 6.366, 7.218], [3.919, 6.022, 5.168], [6.625, 0.3, 8.393], [1.715, 1.569, 8.194], [3.034, 1.9, 10.524], [4.995, 1.237, 6.559], [9.597, 8.398, 8.382], [3.162, 4.442, 8.623], [3.12, 7.67, 7.096], [1.366, 6.71, 5.35], [6.655, 6.574, 11.173], [5.806, 7.953, 17.184], [1.86, 9.719, 22.828], [1.861, 6.222, 22.832], [10.192, 6.466, 14.458], [6.842, 2.704, 17.376], [1.858, 2.719, 22.828], [6.687, 9.86, 16.672], [0.245, 2.692, 19.14], [4.262, 0.797, 18.687], [5.544, 9.742, 19.217], [7.256, 6.265, 15.254], [7.569, 4.582, 18.105], [5.471, 1.089, 17.109], [4.265, 4.472, 20.819], [5.582, 6.202, 19.155], [9.514, 4.477, 20.817], [3.01, 7.97, 22.404], [8.368, 9.49, 18.187], [0.243, 9.79, 19.192], [9.518, 7.969, 20.819], [5.298, 2.746, 19.099], [3.007, 0.97, 22.401], [6.785, 0.972, 21.015], [4.282, 4.584, 18.698], [0.424, 9.72, 21.299], [5.675, 6.221, 21.303], [6.634, 6.088, 17.195], [9.805, 8.092, 18.613], [9.511, 0.976, 20.816], [1.54, 4.472, 21.014], [9.551, 9.724, 22.767], [9.549, 2.724, 22.768], [3.398, 9.521, 17.845], [9.552, 6.221, 22.774], [2.398, 3.362, 15.544], [5.278, 4.442, 16.945], [4.37, 8.021, 18.636], [9.449, 4.325, 18.708], [6.789, 4.473, 21.013], [5.352, 9.785, 15.184], [5.179, 4.551, 13.98], [0.051, 6.17, 19.213], [4.261, 0.971, 20.818], [7.112, 6.221, 22.831], [4.302, 9.722, 22.776], [0.173, 7.964, 16.793], [7.035, 4.559, 13.965], [8.256, 0.972, 22.4], [3.218, 6.457, 18.079], [4.302, 6.219, 22.772], [8.261, 7.97, 22.402], [1.544, 7.971, 21.012], [3.007, 4.469, 22.402], [7.108, 2.723, 22.829], [6.792, 7.97, 21.014], [5.671, 2.722, 21.302], [7.11, 9.72, 22.829], [9.413, 0.788, 18.411], [0.062, 1.251, 16.821], [5.672, 9.72, 21.303], [8.288, 2.449, 18.784], [8.004, 9.099, 15.212], [0.422, 2.722, 21.299], [0.05, 4.402, 17.056], [8.259, 4.472, 22.402], [1.536, 0.971, 21.012], [1.333, 2.765, 17.297], [0.424, 6.222, 21.303], [2.81, 1.481, 17.579], [9.076, 7.454, 15.636], [4.267, 7.977, 20.821], [4.298, 2.721, 22.771], [2.132, 4.946, 13.498], [3.501, 8.13, 11.492], [1.734, 5.617, 18.794], [0.392, 5.557, 13.068], [9.094, 1.634, 14.716], [7.925, 1.016, 16.771], [2.49, 4.002, 18.416], [1.587, 6.016, 15.89], [6.204, 8.287, 13.673], [3.936, 5.04, 12.77], [0.445, 2.801, 13.804], [4.31, 3.837, 15.427], [8.448, 6.894, 17.534], [3.19, 0.08, 15.637]]}, "structure_after_r2SCAN": {"cell_angstrom": [10.5, 10.5, 28.0], "elements": "O Si O Si O O O Si Si Si Si O O O O O O O Si O O O O O O O O Si Si O O O Si Si Si Si O O O O O Si O Si Si O O Si O O O Si Si Si O O Si O O O O O O O O O O Si Si O O Si O O O O Hf O Hf O Hf O O O O O O O Hf O O O O Hf O Hf Hf Hf Hf Hf O O O O O O O O Hf Hf O O O O O O O O Hf Hf O O Hf O Hf O O Hf O Hf O Hf O O Hf O Hf O Hf Hf O Hf O O O O Li Li Sr O O Sr Sr Li O Li O Sr", "tags": "11100011011101111000110011011101001011001111000111100000000100000100000112211211111112122112122122112222121111211122211212222222211211212212112211111111111111", "positions_angstrom": [[7.62, 3.606, 15.477], [3.625, 1.62, 11.952], [7.226, 2.215, 10.191], [8.991, 2.382, 6.271], [5.299, 9.043, 7.17], [9.316, 6.219, 5.185], [3.205, 0.085, 12.405], [7.946, 9.61, 11.06], [4.609, 7.704, 7.753], [1.957, 3.598, 13.863], [6.827, 1.849, 11.753], [1.968, 10.129, 10.137], [9.418, 9.768, 7.533], [9.101, 8.818, 11.911], [7.167, 5.698, 9.886], [2.127, 6.826, 9.884], [4.091, 5.332, 9.568], [3.86, 3.095, 8.058], [1.38, 1.75, 6.63], [6.755, 5.609, 5.178], [3.002, 2.566, 13.075], [4.616, 7.829, 9.319], [10.026, 8.776, 5.184], [5.055, 3.831, 5.919], [7.508, 2.882, 12.767], [8.531, 10.55, 9.83], [8.08, 2.36, 7.625], [3.782, 6.876, 10.345], [0.883, 5.75, 9.968], [7.415, 6.211, 12.449], [10.437, 7.407, 7.383], [7.277, 0.252, 12.046], [5.292, 5.45, 5.851], [2.692, 6.386, 6.202], [2.635, 0.853, 9.317], [8.342, 5.941, 8.811], [5.058, 6.426, 11.449], [9.884, 5.573, 9.301], [0.071, 2.704, 6.544], [8.96, 0.892, 5.567], [1.704, 4.367, 9.56], [2.475, 9.404, 11.506], [0.225, 6.448, 11.42], [10.461, 8.084, 11.365], [9.948, 10.167, 6.034], [8.339, 5.241, 7.37], [8.464, 3.611, 5.352], [7.728, 1.299, 8.949], [6.863, 8.346, 10.945], [1.098, 8.887, 12.194], [5.219, 1.805, 11.919], [4.161, 2.634, 6.536], [5.199, 0.071, 7.685], [8.218, 5.172, 5.751], [0.951, 0.298, 6.032], [2.693, 2.35, 5.865], [10.4, 7.28, 5.752], [2.547, 5.174, 7.295], [3.906, 0.121, 8.664], [10.396, 8.468, 9.772], [8.208, 7.57, 8.652], [5.4, 6.366, 7.218], [3.919, 6.022, 5.168], [6.625, 0.3, 8.393], [1.715, 1.569, 8.194], [3.054, 1.924, 10.467], [4.995, 1.237, 6.559], [9.597, 8.398, 8.382], [3.162, 4.442, 8.623], [3.12, 7.67, 7.096], [1.366, 6.71, 5.35], [6.646, 6.653, 11.116], [5.898, 8.196, 17.032], [1.95, 9.981, 22.702], [1.951, 6.483, 22.707], [10.244, 6.663, 14.323], [6.935, 2.957, 17.283], [1.949, 2.98, 22.703], [6.753, 10.112, 16.573], [0.343, 2.964, 19.028], [4.38, 1.066, 18.585], [5.671, 10.007, 19.076], [7.314, 6.464, 15.132], [7.651, 4.826, 18.002], [5.519, 1.383, 16.952], [4.355, 4.733, 20.693], [5.668, 6.467, 19.021], [9.605, 4.739, 20.692], [3.101, 8.232, 22.278], [8.447, 9.728, 18.082], [0.33, 10.037, 19.059], [9.609, 8.231, 20.694], [5.398, 3.007, 18.982], [3.098, 1.231, 22.276], [6.876, 1.234, 20.89], [4.365, 4.85, 18.578], [0.515, 9.981, 21.173], [5.766, 6.483, 21.178], [6.72, 6.33, 17.085], [9.89, 8.339, 18.484], [9.602, 1.238, 20.69], [1.63, 4.733, 20.888], [9.642, 9.985, 22.641], [9.64, 2.986, 22.643], [3.566, 9.808, 17.667], [9.643, 6.483, 22.649], [2.469, 3.372, 15.42], [5.364, 4.686, 16.833], [4.474, 8.296, 18.496], [9.534, 4.592, 18.586], [6.88, 4.734, 20.887], [5.464, 10.054, 15.055], [5.254, 4.643, 13.919], [0.152, 6.423, 19.078], [4.352, 1.232, 20.693], [7.202, 6.482, 22.706], [4.392, 9.984, 22.651], [0.242, 8.188, 16.653], [7.102, 4.7, 13.878], [8.347, 1.233, 22.275], [3.318, 6.754, 17.948], [4.392, 6.48, 22.646], [8.352, 8.232, 22.277], [1.635, 8.232, 20.887], [3.098, 4.73, 22.277], [7.199, 2.985, 22.704], [6.882, 8.231, 20.889], [5.762, 2.984, 21.177], [7.201, 9.982, 22.704], [9.486, 1.02, 18.306], [0.132, 1.486, 16.706], [5.763, 9.982, 21.178], [8.392, 2.704, 18.673], [8.084, 9.318, 15.13], [0.512, 2.983, 21.174], [0.097, 4.614, 16.905], [8.35, 4.733, 22.276], [1.626, 1.232, 20.886], [1.392, 2.997, 17.223], [0.514, 6.484, 21.177], [2.849, 1.736, 17.623], [9.147, 7.659, 15.514], [4.357, 8.238, 20.696], [4.389, 2.982, 22.645], [2.288, 5.137, 13.484], [3.463, 8.154, 11.476], [1.846, 5.935, 18.679], [0.348, 5.454, 13.088], [9.202, 1.863, 14.656], [7.994, 1.252, 16.686], [2.568, 4.348, 18.191], [1.641, 6.262, 15.794], [6.298, 8.465, 13.639], [4.041, 5.26, 12.746], [0.421, 3.254, 13.646], [4.343, 4.05, 15.381], [8.531, 7.124, 17.427], [3.401, 0.554, 15.529]]}, "run_times": ["melt and quench of 2 cells with the learned potential PET-MAD, 64 runs (158 atoms): 2,682 to 5,552 s each on 4 vCPUs (AMD EPYC, Intel Xeon).", "r²SCAN relaxation, 128 runs (158 atoms): 75 to 1,528 s each on 16 vCPUs (AMD EPYC, Intel Xeon).", "HSE06 single point, 4 runs (158 atoms): 374 to 922 s each on 16 vCPUs (AMD EPYC, Intel Xeon)."]}